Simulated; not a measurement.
{"formula": "BaMgZn2Al", "space_group": "I-4m2", "property": "magnetic ground state among collinear orders", "method": {"name": "r²SCAN", "program": "dft", "known_error": "On metals with no moment on V to Ni or in an f shell in our tests, it told rightly whether a magnet has a net moment or is an antiferromagnet in 4 of 7, gave moments to 7 of 18 that have no magnetic order, and made weak magnets' moments several times too large. Its competing phases and elements may have used any of our builds. Put on one zero, their energies agreed within 0.13 meV per atom in nine of ten, but about one magnetic run in fifty ended in another state."}, "notes": ["The moments are spins alone, and a site's is that within a sphere whose radius is about 0.4 of its atom's shortest bond.", "The polarisation is averaged over about 0.1 eV."], "caution": "Some of these results are doubtful; see the notes after them.", "values": {"magnetic_order": "ferromagnetic", "kind_of_order_is_decided_in_this_method": false, "net_moment_μB_per_formula_unit": 0.46, "magnetisation_T": 0.045, "site_moments_μB": {"Ba": 0.06, "Mg": 0.04}, "spin_polarisation_at_fermi_level_percent": 10, "list_of_orders": [{"order": "parallel spins", "energy_meV_per_magnetic_atom": -3.7}, {"order": "no moments", "energy_meV_per_magnetic_atom": 0}]}, "structure": {"cell": {"a": 4.574, "c": 11.401}, "sites": [["Ba", "2a", 0, 0, 0], ["Mg", "2c", 0, 0.5, 0.25], ["Zn", "4e", 0, 0, 0.3819], ["Al", "2d", 0, 0.5, 0.75]], "relaxed_in": "r²SCAN", "starting_structure": "a calculated one from the Alexandria database"}, "ground_state": {"method": "r²SCAN", "program": "dft", "energy_above_hull_meV_per_atom": 24}, "notes_on_the_results": {"notes": ["By their coarse meshes of k-points, the list's energies can be several meV off.", "The magnetic order is undecided, since no order with opposed spins was tried. The values are for parallel spins. DFT often gives a metal weak moments that the real one lacks, so this one's may not be real.", "This is the lowest state found from two collinear starts. The list's distances and energies, per Ba or Mg atom, are from rougher runs with fewer k-points, on the structure relaxed from parallel spins. With the two compared states relaxed and with the full k-points, the best other state lies 4.0 meV per Ba or Mg atom higher. Most of the moment lies outside the spheres of the atoms that count as magnetic, so these energies aren't couplings between those atoms' spins."]}}